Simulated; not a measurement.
{"case": "Si in place of Ge at the interface of GaAs on Ge(110)", "method": "The results below are calculated by density functional theory, and not measured. Each follows the name of its functional. The learned potential PET-MAD relaxed 165 starting structures. From its lowest, r²SCAN in our DFT code (PAW, 500 eV, Gaussian smearing of 0.1 eV) relaxed 6 to 0.02 eV/Å on a shifted 3×2 k-mesh, and gave the listed sites' values on 6×4. The cell keeps the clean superlattice's size. HSE06, also in our DFT code, ran on the whole cell at r²SCAN's structures. Its value is its difference from r²SCAN on 3×2, added to r²SCAN's. Taking that on 2×2 instead moves the energies and shifts that are given by up to 0.01 eV. Band edges are the bulk crystal's in the same functional, placed in the cell by the potential at its atoms. For the lower density, only each region's lowest site, and any undistorted rival of a distorted one, were relaxed again by r²SCAN in a wider cell, with spin where they had it and values on 3×3. The meshes leave a change of under about 0.03 eV between the densities unresolved. A site has spin only where a moment is given. Nothing has spin–orbit coupling.", "check_against_measurements": "Eight partition energies, of B, P and As between Si or Ge and SiGe and of Be and Zn at junctions on GaAs and InP, were compared with values worked out from measured concentrations, after scaling to the measured alloy where that differed. r²SCAN had the preferred side right in all eight and missed them by 0.05 eV (root mean square), and HSE06 by 0.07 eV, against 0.12 eV for guessing no preference. Arsenic was tested only against Ge, and the values on Si are means over two ordered alloys, of which that with 25% Ge gave P no preference. No measurement tested the segregation energies to the interface itself, the shifts, the offsets, any interstitial, any other dopant or host, or any other sort of junction.", "numerical_checks": "In 13 cases at such junctions, r²SCAN single points in VASP came within 0.02 eV of our DFT code's for one segregation energy each and any shift, and a finer k-mesh moved those by up to 0.02 eV. A longer search found no lower site for that energy. In eight more, with Li, Na, Cu, Br, Tl, Pb, Sc and Cd, r²SCAN in VASP came within 0.03 eV.", "limits": "This is one ordered interface at 0 K, with one dopant atom in each cell. It has no steps, dislocations, vacancies, clusters or second phases, which can dominate a real sample, and nothing tests whether so much of the dopant would dissolve.", "interface": "Calculated figures here are r²SCAN's, unless another method is named. The cell is a coherent (110) superlattice of 28 Å of Ge and 28 Å of GaAs, in the diamond and zinc-blende structures, at r²SCAN's lattice constant of Ge (a = 5.676 Å). The GaAs is stretched by 0.2% in the plane. Each interface has as many Ge–Ga as Ge–As bonds, and so is neutral. The atoms and the period were relaxed in r²SCAN from the ideal lattice's sites. No intermixed or stepped interface was tried, and there are no dislocations.", "definitions": "The segregation energy is that of the cell with Si on the lowest site found at the interface, less that with it on the lowest found in one side's interior, both in place of Ge. It is negative where the dopant prefers the interface, which reaches from about 4.0 Å under the boundary to 4.0 Å over it. The boundary is the height at which Ge, below, meets GaAs. The energies in sites count from that lowest site at the interface. Every cell is neutral and has one dopant, so in an interior too the dopants form a sheet. Its carriers can pass to the other side, 1 to 2 nm away, so that reference isn't a bulk crystal's at a set Fermi level. The shift is the rise that the dopant gives to the bands of GaAs against those of Ge, from the electrostatic potential at each side's deep atoms, followed along its slope to the boundary. Only one of the cell's two interfaces is doped. An offset is the edge of GaAs less that of Ge. Si was also tried as an interstitial, with DFT only where the potential put that near the lowest. Sites that replace different atoms are compared at the chemical potentials that the crystals Ge and GaAs set. It wasn't tried in place of As or Ga, where it may lie lower.", "dopant_density_in_1e14_per_cm2": 1.46, "segregation_energy_eV": {"from the interior of Ge": {"r2SCAN": -0.04, "HSE06": -0.04}}, "band_offset_shift_eV": {"r2SCAN": -0.02, "HSE06": -0.02}, "lowest_site_at_the_interface": {"relaxed_in": "r2SCAN", "place": "the first atomic layer of Ge", "sort": "in place of Ge", "height_over_the_boundary_A": -1.0, "neighbours": "1 As at 2.40 Å and 3 Ge at 2.41 to 2.42 Å", "replaces_atom": 82}, "band_offsets_eV": {"r2SCAN": {"clean": {"valence": -0.52, "conduction": 0.06}, "doped": {"valence": -0.54, "conduction": 0.04}}, "HSE06": {"clean": {"valence": -0.56, "conduction": 0.02}, "doped": {"valence": -0.58, "conduction": 0.0}}}, "at_a_lower_density_in_r2SCAN": {"dopant_density_in_1e14_per_cm2": 0.73, "segregation_energy_eV": {"from the interior of Ge": -0.04}, "band_offset_shift_eV": -0.01, "neighbours_at_the_interface": "1 As at 2.40 Å and 3 Ge at 2.41 to 2.42 Å"}, "sites": [{"relaxed_in": "r2SCAN", "place": "the interior of Ge", "sort": "in place of Ge", "height_over_the_boundary_A": -15.0, "neighbours": "4 Ge at 2.41 to 2.42 Å", "replaces_atom": 37, "counts_as_the_interface": false, "energy_eV": {"r2SCAN": 0.04, "HSE06": 0.04}}, {"relaxed_in": "r2SCAN", "place": "the fourth atomic layer of Ge", "sort": "in place of Ge", "height_over_the_boundary_A": -7.0, "neighbours": "4 Ge at 2.41 to 2.42 Å", "replaces_atom": 64, "counts_as_the_interface": false, "energy_eV": {"r2SCAN": 0.04}}, {"relaxed_in": "r2SCAN", "place": "the second atomic layer of Ge", "sort": "in place of Ge", "height_over_the_boundary_A": -3.0, "neighbours": "4 Ge at 2.40 to 2.42 Å", "replaces_atom": 73, "counts_as_the_interface": true, "energy_eV": {"r2SCAN": 0.04, "HSE06": 0.03}, "band_offset_shift_eV": {"r2SCAN": 0.0, "HSE06": 0.0}}, {"relaxed_in": "r2SCAN", "place": "the second atomic layer of Ge", "sort": "in place of Ge", "height_over_the_boundary_A": -3.0, "neighbours": "4 Ge at 2.42 Å", "replaces_atom": 76, "counts_as_the_interface": true, "energy_eV": {"r2SCAN": 0.05}, "band_offset_shift_eV": {"r2SCAN": 0.0}}, {"relaxed_in": "r2SCAN", "place": "the first atomic layer of Ge", "sort": "in place of Ge", "height_over_the_boundary_A": -1.0, "neighbours": "1 As at 2.40 Å and 3 Ge at 2.41 to 2.42 Å", "replaces_atom": 82, "counts_as_the_interface": true, "energy_eV": {"r2SCAN": 0.0, "HSE06": 0.0}, "band_offset_shift_eV": {"r2SCAN": -0.02, "HSE06": -0.02}}, {"relaxed_in": "r2SCAN", "place": "the first atomic layer of Ge", "sort": "in place of Ge", "height_over_the_boundary_A": -1.0, "neighbours": "3 Ge at 2.41 to 2.42 Å and 1 Ga at 2.41 Å", "replaces_atom": 79, "counts_as_the_interface": true, "energy_eV": {"r2SCAN": 0.09}, "band_offset_shift_eV": {"r2SCAN": 0.01}}], "change_in_an_electrons_potential_energy": {"about": "In r²SCAN, with the dopant on that lowest site: the median over the other atoms in slices of 4 Å, against the deep atoms of Ge.", "height_over_the_boundary_A": [-26, -22, -18, -14, -10, -6, -2, 2, 6, 10, 14, 18, 22, 26], "eV": [0.0, 0.0, 0.0, 0.0, 0.0, 0.0, 0.0, -0.01, -0.01, -0.01, -0.01, -0.01, -0.01, 0.0]}, "structures": {"about": "Cartesian positions in Å, both relaxed in r²SCAN. The doped one has the lowest site at the interface, and began from PET-MAD's relaxed structure. Atoms count from 1.", "cell": [[6.9517, 0.0, 0.0], [0.0, 9.8311, 0.0], [0.0, 0.0, 56.123]], "boundary_z": 27.78, "clean": ["Ge 0.019 -0.013 0.738", "Ge 2.336 3.264 0.738", "Ge 4.653 6.541 0.738", "Ge 4.656 8.997 0.683", "Ge 0.021 2.443 0.683", "Ge 2.338 5.720 0.683", "Ge 1.227 8.964 2.706", "Ge 3.544 2.410 2.706", "Ge 5.861 5.687 2.706", "Ge 3.544 -0.049 2.719", "Ge 5.862 3.228 2.719", "Ge 1.227 6.505 2.719", "Ge 4.695 8.970 4.725", "Ge 0.060 2.416 4.725", "Ge 2.377 5.693 4.725", "Ge 0.061 -0.043 4.710", "Ge 2.378 3.234 4.710", "Ge 4.695 6.511 4.710", "Ge 3.538 -0.044 6.728", "Ge 5.855 3.233 6.728", "Ge 1.221 6.511 6.728", "Ge 1.220 8.970 6.718", "Ge 3.537 2.415 6.718", "Ge 5.854 5.692 6.718", "Ge 0.062 -0.043 8.726", "Ge 2.379 3.234 8.726", "Ge 4.696 6.511 8.726", "Ge 4.695 8.970 8.732", "Ge 0.061 2.416 8.732", "Ge 2.378 5.693 8.733", "Ge 1.219 8.970 10.732", "Ge 3.537 2.416 10.732", "Ge 5.854 5.693 10.732", "Ge 3.538 -0.043 10.737", "Ge 5.855 3.234 10.737", "Ge 1.220 6.511 10.737", "Ge 4.695 8.970 12.743", "Ge 0.060 2.416 12.743", "Ge 2.378 5.693 12.743", "Ge 0.061 -0.044 12.738", "Ge 2.379 3.234 12.738", "Ge 4.696 6.511 12.738", "Ge 3.537 -0.043 14.748", "Ge 5.854 3.234 14.748", "Ge 1.220 6.511 14.748", "Ge 1.219 8.970 14.744", "Ge 3.536 2.416 14.744", "Ge 5.853 5.693 14.744", "Ge 0.061 -0.043 16.750", "Ge 2.378 3.234 16.750", "Ge 4.696 6.511 16.750", "Ge 4.695 8.970 16.755", "Ge 0.060 2.416 16.755", "Ge 2.377 5.693 16.755", "Ge 1.218 8.970 18.755", "Ge 3.536 2.416 18.755", "Ge 5.853 5.693 18.755", "Ge 3.537 -0.043 18.761", "Ge 5.854 3.234 18.761", "Ge 1.219 6.511 18.761", "Ge 4.695 8.970 20.769", "Ge 0.060 2.416 20.769", "Ge 2.377 5.693 20.769", "Ge 0.061 -0.043 20.759", "Ge 2.378 3.234 20.759", "Ge 4.696 6.511 20.759", "Ge 3.536 -0.043 22.777", "Ge 5.853 3.234 22.777", "Ge 1.218 6.511 22.777", "Ge 1.218 8.970 22.762", "Ge 3.535 2.416 22.762", "Ge 5.852 5.694 22.762", "Ge 0.068 -0.048 24.769", "Ge 2.385 3.229 24.769", "Ge 4.702 6.506 24.769", "Ge 4.702 8.964 24.782", "Ge 0.067 2.410 24.782", "Ge 2.384 5.687 24.782", "Ge 1.179 8.997 26.805", "Ge 3.496 2.443 26.805", "Ge 5.813 5.721 26.805", "Ge 3.494 -0.013 26.750", "Ge 5.811 3.264 26.750", "Ge 1.176 6.541 26.750", "As 4.599 9.035 28.805", "As -0.036 2.481 28.805", "As 2.282 5.759 28.805", "Ga -0.019 0.012 28.759", "Ga 2.298 3.289 28.759", "Ga 4.615 6.566 28.759", "Ga 3.405 0.049 30.794", "Ga 5.722 3.326 30.794", "Ga 1.087 6.603 30.794", "As 1.091 9.059 30.805", "As 3.408 2.505 30.805", "As 5.725 5.782 30.805", "Ga -0.062 0.042 32.807", "Ga 2.255 3.319 32.807", "Ga 4.572 6.596 32.807", "As 4.573 9.054 32.792", "As -0.061 2.500 32.792", "As 2.256 5.777 32.792", "As 1.098 9.054 34.805", "As 3.415 2.500 34.805", "As 5.732 5.777 34.805", "Ga 3.414 0.042 34.797", "Ga 5.731 3.319 34.797", "Ga 1.097 6.596 34.797", "As 4.574 9.053 36.799", "As -0.061 2.499 36.799", "As 2.257 5.776 36.800", "Ga -0.061 0.042 36.806", "Ga 2.256 3.319 36.806", "Ga 4.573 6.596 36.806", "Ga 3.414 0.042 38.802", "Ga 5.732 3.319 38.802", "Ga 1.097 6.596 38.802", "As 1.098 9.053 38.806", "As 3.416 2.499 38.806", "As 5.733 5.776 38.806", "Ga -0.061 0.042 40.807", "Ga 2.256 3.319 40.807", "Ga 4.573 6.596 40.807", "As 4.574 9.053 40.804", "As -0.060 2.499 40.804", "As 2.257 5.776 40.804", "As 1.098 9.053 42.808", "As 3.416 2.499 42.808", "As 5.733 5.776 42.808", "Ga 3.415 0.042 42.805", "Ga 5.732 3.319 42.805", "Ga 1.097 6.596 42.805", "As 4.574 9.053 44.806", "As -0.060 2.499 44.806", "As 2.257 5.776 44.806", "Ga -0.061 0.042 44.810", "Ga 2.256 3.319 44.810", "Ga 4.573 6.596 44.810", "Ga 3.414 0.042 46.806", "Ga 5.732 3.319 46.806", "Ga 1.097 6.596 46.806", "As 1.098 9.054 46.812", "As 3.415 2.500 46.812", "As 5.733 5.777 46.812", "Ga -0.062 0.042 48.815", "Ga 2.255 3.319 48.815", "Ga 4.573 6.596 48.815", "As 4.574 9.054 48.806", "As -0.061 2.500 48.806", "As 2.257 5.777 48.806", "As 1.098 9.054 50.819", "As 3.415 2.500 50.820", "As 5.732 5.777 50.820", "Ga 3.414 0.043 50.805", "Ga 5.731 3.320 50.805", "Ga 1.097 6.597 50.805", "As 4.567 9.059 52.807", "As -0.068 2.505 52.807", "As 2.250 5.782 52.807", "Ga -0.071 0.049 52.818", "Ga 2.246 3.326 52.818", "Ga 4.564 6.603 52.818", "Ga 3.457 0.012 54.852", "Ga 5.774 3.289 54.852", "Ga 1.140 6.566 54.852", "As 1.124 9.036 54.806", "As 3.441 2.481 54.806", "As 5.758 5.758 54.806"], "doped": ["Ge 0.023 -0.002 0.727", "Ge 2.340 3.275 0.727", "Ge 4.657 6.552 0.727", "Ge 4.659 9.009 0.672", "Ge 0.025 2.455 0.672", "Ge 2.342 5.732 0.672", "Ge 1.230 8.976 2.697", "Ge 3.548 2.422 2.697", "Ge 5.865 5.699 2.697", "Ge 3.548 -0.037 2.710", "Ge 5.865 3.240 2.709", "Ge 1.231 6.517 2.709", "Ge 4.698 8.982 4.717", "Ge 0.063 2.428 4.717", "Ge 2.381 5.705 4.717", "Ge 0.065 -0.031 4.702", "Ge 2.382 3.246 4.702", "Ge 4.699 6.523 4.702", "Ge 3.541 -0.032 6.722", "Ge 5.858 3.245 6.721", "Ge 1.224 6.522 6.721", "Ge 1.223 8.981 6.712", "Ge 3.540 2.427 6.711", "Ge 5.857 5.704 6.711", "Ge 0.065 -0.032 8.720", "Ge 2.382 3.245 8.719", "Ge 4.699 6.522 8.720", "Ge 4.698 8.981 8.727", "Ge 0.063 2.427 8.726", "Ge 2.381 5.704 8.727", "Ge 1.222 8.981 10.728", "Ge 3.539 2.427 10.727", "Ge 5.856 5.704 10.727", "Ge 3.540 -0.032 10.733", "Ge 5.857 3.245 10.732", "Ge 1.223 6.522 10.732", "Ge 4.697 8.981 12.740", "Ge 0.063 2.427 12.738", "Ge 2.380 5.704 12.738", "Ge 0.064 -0.032 12.735", "Ge 2.381 3.245 12.734", "Ge 4.698 6.522 12.734", "Ge 3.539 -0.032 14.748", "Ge 5.856 3.245 14.745", "Ge 1.222 6.522 14.745", "Ge 1.221 8.981 14.742", "Ge 3.538 2.427 14.741", "Ge 5.855 5.704 14.741", "Ge 0.063 -0.032 16.748", "Ge 2.380 3.245 16.746", "Ge 4.698 6.522 16.747", "Ge 4.696 8.981 16.756", "Ge 0.062 2.427 16.751", "Ge 2.380 5.704 16.752", "Ge 1.220 8.982 18.754", "Ge 3.538 2.427 18.751", "Ge 5.855 5.704 18.752", "Ge 3.539 -0.033 18.766", "Ge 5.856 3.244 18.759", "Ge 1.221 6.522 18.759", "Ge 4.696 8.981 20.777", "Ge 0.062 2.428 20.767", "Ge 2.380 5.704 20.765", "Ge 0.064 -0.033 20.761", "Ge 2.380 3.245 20.755", "Ge 4.698 6.522 20.756", "Ge 3.539 -0.032 22.790", "Ge 5.854 3.249 22.774", "Ge 1.223 6.518 22.776", "Ge 1.219 8.979 22.765", "Ge 3.537 2.427 22.757", "Ge 5.853 5.709 22.760", "Ge 0.071 -0.038 24.772", "Ge 2.392 3.230 24.768", "Ge 4.702 6.527 24.765", "Ge 4.691 8.990 24.816", "Ge 0.072 2.420 24.773", "Ge 2.392 5.690 24.779", "Ge 1.233 9.021 26.790", "Ge 3.503 2.403 26.792", "Ge 5.819 5.729 26.790", "Si 3.510 -0.012 26.755", "Ge 5.809 3.267 26.739", "Ge 1.185 6.557 26.739", "As 4.595 9.058 28.751", "As -0.029 2.492 28.790", "As 2.289 5.759 28.786", "Ga -0.006 0.025 28.726", "Ga 2.308 3.288 28.734", "Ga 4.617 6.579 28.735", "Ga 3.405 0.063 30.760", "Ga 5.725 3.340 30.773", "Ga 1.094 6.608 30.773", "As 1.091 9.066 30.778", "As 3.412 2.517 30.786", "As 5.728 5.798 30.782", "Ga -0.059 0.054 32.781", "Ga 2.259 3.331 32.788", "Ga 4.576 6.608 32.785", "As 4.575 9.066 32.760", "As -0.058 2.512 32.771", "As 2.260 5.788 32.773", "As 1.100 9.066 34.782", "As 3.419 2.511 34.786", "As 5.735 5.789 34.785", "Ga 3.416 0.054 34.769", "Ga 5.735 3.331 34.777", "Ga 1.100 6.608 34.777", "As 4.576 9.066 36.774", "As -0.057 2.512 36.780", "As 2.260 5.789 36.780", "Ga -0.058 0.054 36.784", "Ga 2.259 3.331 36.786", "Ga 4.576 6.608 36.785", "Ga 3.418 0.054 38.779", "Ga 5.735 3.331 38.783", "Ga 1.101 6.608 38.783", "As 1.101 9.066 38.785", "As 3.419 2.511 38.787", "As 5.736 5.789 38.786", "Ga -0.057 0.054 40.787", "Ga 2.260 3.331 40.789", "Ga 4.577 6.608 40.788", "As 4.577 9.066 40.783", "As -0.057 2.512 40.785", "As 2.261 5.789 40.785", "As 1.102 9.066 42.789", "As 3.419 2.511 42.790", "As 5.737 5.789 42.790", "Ga 3.419 0.054 42.786", "Ga 5.736 3.331 42.787", "Ga 1.101 6.608 42.787", "As 4.578 9.066 44.788", "As -0.056 2.511 44.789", "As 2.261 5.789 44.789", "Ga -0.057 0.054 44.793", "Ga 2.260 3.331 44.793", "Ga 4.577 6.608 44.793", "Ga 3.419 0.054 46.790", "Ga 5.736 3.331 46.790", "Ga 1.102 6.608 46.790", "As 1.102 9.066 46.796", "As 3.420 2.512 46.796", "As 5.737 5.789 46.796", "Ga -0.057 0.054 48.800", "Ga 2.260 3.331 48.800", "Ga 4.577 6.608 48.800", "As 4.578 9.066 48.791", "As -0.056 2.512 48.791", "As 2.261 5.789 48.791", "As 1.102 9.066 50.806", "As 3.419 2.512 50.806", "As 5.737 5.789 50.806", "Ga 3.418 0.054 50.791", "Ga 5.736 3.331 50.791", "Ga 1.101 6.608 50.791", "As 4.571 9.071 52.794", "As -0.063 2.517 52.794", "As 2.254 5.794 52.794", "Ga -0.066 0.061 52.805", "Ga 2.251 3.338 52.805", "Ga 4.568 6.615 52.805", "Ga 3.461 0.024 54.841", "Ga 5.778 3.301 54.841", "Ga 1.144 6.578 54.841", "As 1.128 9.047 54.795", "As 3.445 2.493 54.795", "As 5.762 5.770 54.795"]}, "run_times": ["r²SCAN relaxation in our DFT code, 7 runs (168 atoms): 214 to 387 s each on 16 vCPUs (AMD EPYC).", "search of the dopant's sites with the learned potential PET-MAD (168 atoms): 393 s on 16 vCPUs (AMD EPYC).", "r²SCAN single point in our DFT code, 7 runs (168 atoms): 313 to 370 s each on 32 vCPUs (AMD EPYC).", "HSE06 single point in our DFT code, 4 runs (168 atoms): 177 to 229 s each on 60 vCPUs (AMD EPYC, Intel Xeon).", "r²SCAN single point in our DFT code, 8 runs (168 atoms): 106 to 185 s each on 16 vCPUs (AMD EPYC).", "HSE06 single point in our DFT code, 4 runs (168 atoms): 191 to 224 s each on 32 vCPUs (AMD EPYC).", "r²SCAN relaxation in our DFT code, 3 runs (336 atoms): 391 to 574 s each on 32 vCPUs (AMD EPYC).", "r²SCAN single point in our DFT code, 3 runs (336 atoms): 294 to 1,339 s each on 60 vCPUs (AMD EPYC, Intel Xeon).", "r²SCAN band edges of a bulk crystal in our DFT code, 4 runs (2 atoms): 4 to 11 s each on 16 vCPUs (AMD EPYC).", "HSE06 band edges of a bulk crystal in our DFT code, 2 runs (2 atoms): 6 to 10 s each on 16 vCPUs (AMD EPYC)."]}